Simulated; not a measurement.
{"formula": "C17H17ClIN3O", "space_group": "Cc", "property": "Bader charges", "method": {"name": "r²SCAN+rVV10, with Bader's analysis of the density", "program": "our DFT code", "known_error": "In our tests on over 100 crystals, our DFT code's and VASP's mean charges of an element differed by 0.01 e in the median, and by about 0.3 e at most, in perchlorates, where our DFT code's match a calculation with all the electrons."}, "notes": ["Sites are numbered by element in the order of the structure's list, and are given only where an element's atoms differ by 0.05 e or more.", "A Bader charge is not an oxidation state: in a salt it's usually smaller, and in an alloy it also counts how the atoms share the space.", "Our own script averages the atoms' charges, and gives any maximum of the density on a bond between two like atoms of a non-metal or metalloid to those atoms.", "The values leave out spin–orbit coupling.", "The remaining notes are on the crystal's structure and ground state.", "In a crystal of molecules, the gap in r²SCAN+rVV10 was typically 35 to 45% narrower than by G₀W₀ in our tests.", "With spin–orbit coupling a gap in r²SCAN+rVV10 is usually too narrow, so it needn't be nearer the real one than the gap without."], "caution": "The crystal's structure or ground state is in some doubt; see the notes after the results.", "structure": {"cell": {"a": 11.208, "b": 18.67, "c": 9.362, "beta": 115.14}, "sites": [["C", "4a", 0.0236, 0.0182, 0.0144], ["C", "4a", -0.0042, 0.4213, 0.2898], ["C", "4a", 0.1035, 0.1342, 0.9802], ["C", "4a", 0.1148, 0.0601, 0.9875], ["C", "4a", 0.1231, 0.171, 0.4941], ["C", "4a", 0.16, 0.4576, 0.1843], ["C", "4a", 0.1713, 0.1768, 0.6569], ["C", "4a", 0.1941, 0.1362, 0.4238], ["C", "4a", 0.2428, 0.4187, 0.1403], ["C", "4a", 0.2839, 0.2874, 0.1335], ["C", "4a", 0.2924, 0.1463, 0.751], ["C", "4a", 0.3407, 0.4413, 0.0822], ["C", "4a", 0.3157, 0.1065, 0.5196], ["C", "4a", 0.3653, 0.1111, 0.6834], ["C", "4a", 0.4089, 0.3736, 0.528], ["C", "4a", 0.4213, 0.448, 0.5357], ["C", "4a", 0.5, 0.3327, 0.5], ["H", "4a", 0.0339, 0.0395, 0.5187], ["H", "4a", 0.0316, 0.3992, 0.4089], ["H", "4a", 0.1766, 0.1657, 0.9621], ["H", "4a", 0.1957, 0.0343, 0.9733], ["H", "4a", 0.1418, 0.4856, 0.6869], ["H", "4a", 0.116, 0.2068, 0.7077], ["H", "4a", 0.1552, 0.1322, 0.2966], ["H", "4a", 0.2621, 0.2412, 0.1885], ["H", "4a", 0.2453, 0.2808, 0.0057], ["H", "4a", 0.3211, 0.4148, 0.9695], ["H", "4a", 0.3291, 0.3491, 0.5468], ["H", "4a", 0.3329, 0.1507, 0.8787], ["H", "4a", 0.3899, 0.2957, 0.1842], ["H", "4a", 0.3722, 0.0809, 0.464], ["H", "4a", 0.4402, 0.4266, 0.169], ["H", "4a", 0.4911, 0.2747, 0.4957], ["H", "4a", 0.4902, 0.0202, 0.7963], ["O", "4a", 0.3274, 0.4835, 0.5647], ["N", "4a", 0.0961, 0.4082, 0.2314], ["N", "4a", 0.1319, 0.3421, 0.2198], ["N", "4a", 0.2213, 0.3496, 0.1646], ["I", "4a", 0.0168, 0.3654, 0.7341], ["Cl", "4a", -0.0298, 0.2081, 0.3778]], "relaxed_in": "r²SCAN+rVV10", "starting_structure": "a measured one from the Crystallography Open Database"}, "values": {"mean_charges_e": {"C": 0.13, "H": 0.09, "O": -1.16, "N": -0.55, "I": -0.75, "Cl": -0.25}, "charges_of_unlike_sites_e": {"C1": -0.04, "C2": 0.3, "C3": -0.05, "C4": -0.04, "C5": 0.02, "C6": 0.45, "C7": 0.0, "C8": 0.0, "C9": 0.48, "C10": 0.29, "C11": -0.03, "C12": 0.54, "C13": -0.04, "C14": -0.01, "C15": -0.01, "C16": 0.46, "C17": -0.05, "H1": 0.07, "H2": 0.1, "H3": 0.04, "H4": 0.06, "H5": 0.21, "H6": 0.08, "H7": 0.09, "H8": 0.11, "H9": 0.09, "H10": 0.09, "H11": 0.08, "H12": 0.08, "H13": 0.09, "H14": 0.07, "H15": 0.08, "H16": 0.07, "H17": 0.11, "N1": -0.81, "N2": -0.02, "N3": -0.82}, "mean_basin_volumes_Å3": {"C": 10.5, "H": 6.4, "O": 14.7, "N": 11.0, "I": 58.6, "Cl": 31.3}}, "ground_state": {"method": "r²SCAN+rVV10", "program": "our DFT code", "energy_above_hull_meV_per_atom": 277, "magnetic_order": "none"}, "notes_on_the_results": {"notes": ["The basins leave out 4% of the cell, where the density is under 0.001 electrons per bohr³.", "The remaining notes are on the crystal's structure and ground state.", "The crystal's relaxation moved far from the starting structure.", "Its volume ends 6% smaller than in the measured structure from which it began. The calculation leaves out thermal and zero-point expansion."]}, "run_times": {"this_property": ["Our DFT code, r²SCAN+rVV10 single point with Bader charges (80 atoms, 48 k-points): 54 s on 16 vCPUs (AMD EPYC)."]}}